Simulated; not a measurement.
{"formula": "SrAu2Se2", "space_group": "I4_1/amd", "property": "Mössbauer parameters", "of": {"nucleus": "197Au"}, "method": {"name": "r²SCAN+rVV10", "program": "dft", "known_error": "Those of linear gold(I) were 11 to 38% too small, and those of square-planar gold(III) up to 1.9 mm/s off, most of all where the measured one is near zero."}, "notes": ["Spin–orbit coupling is left out, which can move the gradients at and beside Au. In our tests it moved some heavy elements' by next to nothing, and Bi's in Bi₂Se₃ by over half.", "The remaining notes are on the crystal's structure and ground state.", "The gap in r²SCAN+rVV10 is typically 20 to 30% too narrow, by our tests.", "With spin–orbit coupling a gap in r²SCAN+rVV10 is usually too narrow, so it needn't be nearer the real one than the gap without."], "structure": {"origin_choice": 2, "cell": {"a": 6.272, "c": 13.273}, "sites": [["Sr", "4a", 0, 0.75, 0.125], ["Au", "8d", 0, 0, 0.5], ["Se", "8e", 0, 0.25, 0.1098]], "relaxed_in": "r²SCAN+rVV10", "starting_structure": "a calculated one, made by putting other elements into a structure from the Materials Project or the Crystallography Open Database and relaxing it with the learned potential PET-OMat"}, "values": {"sites": {"Au": {"isomer_shift_mm_per_s": null, "quadrupole_splitting_mm_per_s": -4.55, "Vzz_1e21_V_per_m2": -42.1, "asymmetry": 0.33, "Vzz_axis": "towards a neighbouring Se"}}}, "ground_state": {"method": "r²SCAN+rVV10", "program": "dft", "energy_above_hull_meV_per_atom": 64, "magnetic_order": "none"}, "notes_on_the_results": {"notes": ["The parameters are for atoms at rest. Velocities are for the γ ray of 77.3 keV. The splitting has the sign of eQVzz, for the ground level's tabulated quadrupole moment Q of +547 mb (Stone, IAEA, INDC(NDS)-0833, 2021).", "At Au the isomer shift comes out as +1.64 mm/s.", "By Löwdin's projections in the DFT code, Au's d orbitals hold 9.73 electrons, and dxy + dx²−y² − (dxz + dyz)/2 − dz² is +0.19, with z along the axis of Vzz. These counts move charge from anions to cations, so they compare only between sites with like neighbours, and to about 0.03 electron. A positive imbalance makes Vzz more positive, but uneven p orbitals, which aren't counted, often outweigh it.", "The isomer shift is against a source in Pt, from the density at the nucleus by a straight line that is fitted to the measured shifts of 12 sites. It misses those by nearly a fifth of their range, so the shift isn't given as a value."]}, "run_times": {"this_property": ["r²SCAN+rVV10 single point with electric field gradients (10 atoms, 147 k-points): 11 s on 4 vCPUs (Intel Xeon).", "r²SCAN+rVV10 single point (10 atoms, 147 k-points): 22 s on 4 vCPUs (AMD EPYC).", "Together these used 2.2 vCPU-minutes."]}}